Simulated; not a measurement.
{"formula": "GeSb4S7", "space_group": "P2_1/m", "property": "point defect", "of": {"defect": "Ni on Ge's site"}, "method": {"name": "HSE06 supercell at one k-point, with the atoms held where r²SCAN+rVV10 left them after a search in PBEsol, and corrected for its size", "program": "VASP 6.6.1, with our DFT code for the band gap and the permittivities, and pydefect 0.10.1 for the correction", "known_error": "Twelve levels of V to Ni in five semiconductors, none an oxide or halide, lay 0.2 eV too near the valence band on average and up to 0.75."}, "notes": ["Charges from +2 to −4 were calculated, in a supercell of 72 atoms whose images lie 11.3 Å apart. There, at one mean-value k-point, away from Γ, VASP relaxed 37 defect structures with PBEsol, and then, with r²SCAN+rVV10, the best at each charge that the defect held. A relaxation stops, often at its first step in the second functional, once it is predicted to gain under 4 meV more in the first or 8 meV in the second, and that gain is counted. One that runs out of steps may have up to 50 meV left. The size correction (after Kumagai and Oba) uses a static permittivity of 11 to 90 by axis.", "An electron that might trap itself beside it wasn't sought. Only the nearest neighbours are listed, so longer bonds may be left out.", "The remaining notes are on the crystal's structure and ground state.", "The gap in r²SCAN+rVV10 is typically 20 to 30% too narrow, by our tests."], "caution": "Some of these results are doubtful; see the notes after them.", "structure": {"cell": {"a": 11.343, "b": 3.814, "c": 13.97, "beta": 104.97}, "sites": [["Ge", "2e", 0.1377, 0.25, 0.2924], ["Sb", "2e", 0.4245, 0.25, 0.8759], ["Sb", "2e", 0.555, 0.25, 0.613], ["Sb", "2e", 0.8378, 0.25, 0.0272], ["Sb", "2e", 0.8479, 0.25, 0.4515], ["S", "2e", 0.0099, 0.25, 0.6088], ["S", "2e", 0.026, 0.25, 0.8923], ["S", "2e", 0.261, 0.25, 0.4617], ["S", "2e", 0.3926, 0.25, 0.0434], ["S", "2e", 0.5409, 0.25, 0.3172], ["S", "2e", 0.7386, 0.25, 0.7524], ["S", "2e", 0.7467, 0.25, 0.1744]], "relaxed_in": "r²SCAN+rVV10", "starting_structure": "a guess, made by putting other elements into another crystal's structure, and relaxing or resizing it with learned potentials"}, "values": {"host_band_gap_eV": 1.63, "stable_charges": null, "transition_levels": [{"charges": "0/-1", "above_valence_band_eV": 1.17, "below_conduction_band_eV": 0.46}, {"charges": "-1/-3", "above_valence_band_eV": null, "below_conduction_band_eV": null}]}, "ground_state": {"method": "r²SCAN+rVV10", "program": "our DFT code", "energy_above_hull_meV_per_atom": 25, "magnetic_order": "none"}, "notes_on_the_results": {"notes": ["VASP then ran HSE06 on seven of the defect's structures and on the perfect cell, with the atoms held. Those are the states that were stable in r²SCAN or might become so, with any other spin that lay lowest in PBEsol but that neither of the two could hold, and the hybrid hasn't tested any other charge. The valence-band top is the perfect cell's highest level, moved by r²SCAN's step from its k-point to the true top, and the gap of 1.6 eV is HSE06's by our DFT code. These values leave out spin–orbit coupling, which narrows the ground state's gap by 0.03 eV.", "At a charge of −2 it was run only without spin, between two states that have spin. So a lower state there may have been missed, and the level that skips it isn't settled.", "As the Fermi level rises through the gap, the defect's charge seems to go from 0 to −1, then −3. (0/−1) lies 1.17 eV above the valence-band top and 0.46 eV below the conduction-band bottom. (−1/−3) isn't settled, and came out 1.60 eV above the valence-band top and 0.02 eV below the conduction-band bottom. It takes more than one electron at once (negative U), and there the charge −2 lies 0.23 eV higher. No positive state was found to be stable in the gap (though the crossing (+1/0) lies only 0.32 eV inside the valence band).", "Counting from the valence-band top, the study from r²SCAN+rVV10's energies, in the same gap, has (+1/0) at 0.01 eV; (0/−1) at 1.02 eV; (−1/−2) at 1.20 eV; (−2/−4) at 1.43 eV. Not all of that study's levels are settled.", "At a charge of 0, with two unpaired electrons and 85% of the atoms' spin on one Ni, it has 4 S at 2.27 to 2.52 Å, where Ge had 3 S at 2.42 to 2.54 Å, and lies 0.4 Å off the site. At a charge of −1, with one unpaired electron and 92% of the atoms' spin on one Ni, it has 3 S at 2.19 to 2.27 Å, where Ge had 3 S at 2.42 to 2.54 Å, and lies 1.0 Å off the site. At a charge of −3, with one unpaired electron and 84% of the atoms' spin on one Ni, it has 3 S at 2.17 to 2.26 Å and 2 Sb at 2.56 Å, where Ge had 3 S at 2.42 to 2.54 Å, and lies 1.4 Å off the site.", "At a charge of +1, HSE06 leaves a force of 0.9 eV/Å, net of any in the perfect cell, on an atom of a localised state that misses being stable by 0.32 eV, so that state might gain up to some tenths of an eV by relaxing.", "Where Ni has a partly filled d or f shell, its levels are less sure, since its structures and spins come from semilocal functionals, and a hybrid too can misplace such a shell. That near the conduction-band bottom, and at so high a charge, (−1/−3) may not lie in the gap at all, given the error of the correction for the cell's size.", "In r²SCAN another spin lay about as low at a charge of +1. The hybrid may not have been run with that spin, so such a charge may be more stable than it seems here.", "The remaining notes are on the crystal's structure and ground state.", "Learned potentials relaxed some other structures of this formula and put them higher, and DFT didn't calculate them, so one may still be lower."]}, "run_times": {"this_property": ["Our DFT code, r²SCAN single point (24 atoms, 18 k-points): 16 s on 4 vCPUs (AMD EPYC).", "Our DFT code, r²SCAN single point (24 atoms, 72 k-points): 10 s on 16 vCPUs (AMD EPYC).", "Our DFT code, r²SCAN single point with band energies, 3 runs (24 atoms): from 12 s (42 k-points, bands at 4 k-points) to 15 s (18 k-points, bands at 26 k-points) on 16 vCPUs (AMD EPYC), summing to 42 s.", "Our DFT code, HSE06 single point with band energies (24 atoms, 30 k-points, bands at 4 k-points): 5.1 min on 32 vCPUs (AMD EPYC).", "Our DFT code, r²SCAN DFPT Γ-point phonons, permittivity and Born charges with their ground state (24 atoms, 42 k-points, further k-points of its own for the field's response): 3.6 min on 16 vCPUs (AMD EPYC).", "Our DFT code, r²SCAN DFPT Γ-point phonons with their ground state (24 atoms, 160 k-points): 11 min on 16 vCPUs (AMD EPYC).", "pydefect, finite-size charge corrections, 46 runs: 2 to 4 s each on 4 vCPUs, summing to 2.3 min.", "Its runs, timed or not, include those on the perfect crystal, and the semilocal search for the defect's structures."]}}